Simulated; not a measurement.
{"formula": "FeCoB2", "space_group": "Pmn2_1", "property": "optical response and colour of a metal", "method": {"name": "r²SCAN", "program": "dft", "known_error": "In our tests on 21 metals, its reflectance near 633 nm missed the measured one by 4 percentage points in the median, but by 19 to 28 in copper, TiN and AuAl₂, and in an earlier test by 38 in VN."}, "notes": ["The spectrum is that of independent particles, without local fields or spin–orbit coupling. The free electrons' damping isn't calculated, but taken as 0.1 eV. The transitions between bands are smeared by 0.1 eV, and their lifetimes, which would smooth peaks and dips, are left out.", "A reflectance is a flat surface's at normal incidence, and the colour is that of its mirror reflection in daylight. They and ε are means over polarisations. The film is free-standing and has that mean ε, and the sunlight is AM1.5G. The sphere is far smaller than the wavelength, and a value for a range is a mean over photon energy.", "These are the figures of the magnetic order that is given, and can change much with that order. The plasma energy and colour can be far off if the moments are false.", "The lowest plasmon is taken as the first energy at which ε₁ rises through zero with an ε₂ under 2, or under 5 if that zero is sharp.", "The remaining notes are on the crystal's structure and ground state.", "r²SCAN puts the magnetic metals Cr, Fe and Co too low in energy beside many of their compounds, so one that has been made can seem unstable, most of all where that element is among its competing phases.", "r²SCAN can give a metal moments that are too large, or that the real one lacks, and can choose the wrong order."], "values": {"unscreened_plasma_energy_of_free_electrons_eV": 2.97, "least_unscreened_plasma_energy_over_polarisations_eV": 2.83, "polarisation_of_plasmon_and_onset": "none, as they are those of the mean ε", "lowest_plasmon_eV": null, "interband_onset_eV": null, "reflectance_percent": {"450 nm": 48, "550 nm": 55, "633 nm": 57, "650 nm": 57}, "permittivity_at_633_nm": {"ε1": -0.43, "ε2": 23}, "interband_ε2": {"0.5 eV": 34, "0.75 eV": 40, "1 eV": 37, "1.25 eV": 36, "1.5 eV": 33, "2 eV": 23, "3 eV": 12, "5 eV": 11}, "plasmonic_quality_−ε1/ε2_at_633_nm": 0.02, "colour_CIELAB": {"L*": 79, "a*": -1, "b*": 7, "C*": 7}, "sunlight_absorbed_by_an_opaque_piece_percent": 43, "daylight_through_a_10_nm_film_percent": 21, "width_of_hyperbolic_range_eV": 0.0, "absorption_of_a_small_sphere_in_water_um2_per_um3": {"400 to 700 nm": 16, "700 to 1350 nm": 3.9}, "mean_interband_ε2_from_800_to_2500_nm": 36}, "structure": {"cell": {"a": 2.967, "b": 5.339, "c": 3.953}, "sites": [["Fe", "2a", 0, 0.0652, 0], ["Co", "2a", 0, 0.5766, 0.253], ["B", "2a", 0, 0.2264, 0.4961], ["B", "2a", 0, 0.7045, 0.754]], "relaxed_in": "r²SCAN", "starting_structure": "a calculated one from the Open Quantum Materials Database"}, "ground_state": {"method": "r²SCAN", "program": "dft", "energy_above_hull_meV_per_atom": 34, "magnetic_order": "ferrimagnetic"}, "notes_on_the_results": {"notes": ["The free electrons' plasma energy is 2.97 eV (3.1 along a, 2.8 along b and 3.0 along c). The mean ε₁ first rises through zero at 0.49 eV, but with an ε₂ of 42 that is too damped to count as a plasmon. The mean ε has no plasmon up to 24 eV.", "The mean ε₂ of the transitions between bands is already over 1 at 0.3 eV, the lowest energy that is looked at, so no onset is given.", "At 633 nm, by axis, ε is 2.8 + 20i along a, 3.4 + 27i along b and −7.5 + 23i along c. Depending on the polarisation, it reflects 51% along a, 57% along b and 63% along c, a contrast of 11 points by the unrounded values.", "The absorption of a small sphere of it in water has no strong, clear peak between 0.5 and 5 eV, but rises to 41 μm² per μm³ by 5 eV. The sphere's plasmon needs ε₁ near −3.5 and a small ε₂.", "From 1.61 eV to 3.68 eV, ε₁ is negative for one polarisation and positive for another, and that is the widest of several such stretches. But to count as hyperbolic it has to be larger in size than ε₂ in both, and no such range is 0.05 eV wide. Within that stretch it comes nearest at 3.07 eV, where ε is 2.4 + 11i along a, −3.9 + 14i along b and 2.9 + 9.9i along c."]}, "run_times": {"this_property": ["r²SCAN single point with independent-particle optics (8 atoms, 1,584 k-points, 44 empty bands, spin-polarised): 6.0 min on 16 vCPUs (AMD EPYC)."]}}